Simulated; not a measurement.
{"layers_of": "Si", "formula": "Si", "series": "Only the coverage changes.", "face": "Cu(111)", "about": "Part of a network of reactions for the thermal atomic layer deposition of Cu on itself. The slab was cut from the crystal at rev-vdW-DF2's lattice (a = 3.608 Å), and is 6.2 Å thick, with its lowest 50% of atoms held. In rev-vdW-DF2's tests of this slab with Cl, CO and an adatom, a finer k-mesh than the energies' moved an energy of adsorption by up to 0.02 eV (1.4%), a wider cell (where the site was the same) by 0.03 eV (2.2%), and more held layers by 0.04 eV (3.0%), where the percentages are of those energies' mean size.", "method": "Plane-wave PAW DFT in our DFT code. rev-vdW-DF2 made the structures and vibrations, from starts that learned potentials proposed, and r²SCAN+rVV10, optB88-vdW and RPBE are single points on those structures. optB88-vdW is close kin to rev-vdW-DF2, so their agreement shows little. RPBE has no dispersion, so it binds large fragments too weakly, to the slab and to each other. A star marks what is adsorbed. Energies are electronic, with no zero-point energy unless they say so. PET-MAD ran with D3 dispersion. The slab is Cu64, with its lowest 32 atoms held, in a cell of 0.90 nm² by 22.5 Å, with a dipole correction. Its k-mesh is 2×2 shifted for structures and 4×4 shifted for energies, which are extrapolated from a Gaussian smearing of 0.2 eV. Each energy had a search for lower electronic states. rev-vdW-DF2's also tested for a magnet, and the other methods have spin only where it found one. Each layer is the lowest that was found with every copy whole and touching the slab, and with no atom of the slab over about 1.8 Å from its site. It has to repeat with the cell, so an order that doesn't fit is missed. Copies may not come within bonding distance, of about 1.25 single bonds, except by metal, Si or B atoms, or as bare P. Nothing here tests a layer against breaking up, or against a compound of the film.", "known_errors": ["Against 9 binding energies of H, O and small molecules on Ru, Rh and Ir, derived from measurements, the mean absolute error was 0.33 eV (29% of the mean size) in rev-vdW-DF2, 0.49 (43%) in r²SCAN+rVV10, 0.33 (29%) in optB88-vdW and 0.29 (25%) in RPBE. In rev-vdW-DF2, all of them were too strong. RPBE's error is mostly that of NH₃ and two alkanes, which it binds too weakly or not at all. In rev-vdW-DF2, 7 differences between them of over 0.2 eV (0.61 on average) were 25% off, and 100% had the right sign. So rev-vdW-DF2 missed our pass mark (0.2 eV and 25%, with differences under 50% off and 85% right in sign). Trends between faces are barely tested. No measured case had a halogen, a precursor or a large ligand, or was on Mo or a compound.", "Against the 7 densest layers seen in vacuum on Ru and Rh, the mean absolute error was 0.10 of a layer (17% of the mean size) in rev-vdW-DF2, 0.14 (23%) in r²SCAN+rVV10, 0.10 (17%) in optB88-vdW and 0.08 (14%) in RPBE. Ours end where one more molecule binds by under 30 kT, partly at assumed temperatures, and Cl's and Br's were 56% and 31% too dense in rev-vdW-DF2, though slow sticking may limit the measured ones. Against 2 measured falls of binding with coverage on Ru, the mean absolute error was 0.18 eV (41% of the mean size) in rev-vdW-DF2, 0.15 (34%) in r²SCAN+rVV10, 0.18 (40%) in optB88-vdW and 0.07 (16%) in RPBE. So rev-vdW-DF2 met our pass mark (20% in the layers, and 0.2 eV and 50% in the falls). No measured case was of a large ligand, or on Mo or a compound.", "For 42 random fragments and faces, a search twice as long from another seed differed by 0.010 eV a copy on average over 216 counts (4% of their mean change with coverage), and 0.24 at worst, where no atom of the slab had moved by over 0.8 Å. Where one had, it was 0.037 eV a copy on average over 69 counts (11% of their mean change with coverage), and 0.23 at worst.", "In 54 random cases with no spin in the narrower cells, VASP's r²SCAN+rVV10 gave the changes in a copy's mean energy with coverage within 0.011 eV of this program's on average (2.4% of their mean size), and 0.05 eV at worst."], "search": "At each count the learned potential PET-MAD began 64 to 80 relaxations, of ordered and random arrangements and of changes to the lowest. Another learned potential also ranked the lowest, with short anneals. DFT relaxed up to 4 of each count, and a lower one may exist.", "reaction": "SiH4(g) → Si* + 2 H2(g)", "how_to_read": "A further copy's energy is the mean for those added since the row before. Structures have z from the clean slab's highest atom. Only the last listed copy vibrates, with everything else still, and it needn't be a typical one.", "clean_face_in_rev-vdW-DF2": {"sides_Å": [[10.2, 0.0], [-5.1, 8.84]], "repeats_of_its_smallest_cell": 16, "work_function_eV": 5.02, "highest_atoms_Å": "Cu -0.03 1.49 -2.06; Cu -1.30 3.70 -2.06; Cu -2.58 5.91 -2.06; Cu -3.85 8.12 -2.06; Cu 2.52 1.49 -2.06; Cu 1.25 3.70 -2.06; Cu -0.03 5.91 -2.06; Cu -1.30 8.12 -2.06; Cu 5.08 1.49 -2.06; Cu 3.80 3.70 -2.06; Cu 2.52 5.91 -2.06; Cu 1.25 8.12 -2.06; Cu 7.63 1.49 -2.06; Cu 6.35 3.70 -2.06; Cu 5.07 5.91 -2.06; Cu 3.80 8.12 -2.06; Cu 1.24 0.75 0.00; Cu -0.03 2.96 0.00; Cu -1.31 5.17 0.00; Cu -2.58 7.38 0.00; Cu 3.80 0.75 0.00; Cu 2.52 2.96 0.00; Cu 1.24 5.17 0.00; Cu -0.03 7.38 0.00; Cu 6.35 0.75 0.00; Cu 5.07 2.96 0.00; Cu 3.80 5.17 0.00; Cu 2.52 7.38 0.00; Cu 8.90 0.75 0.00; Cu 7.62 2.96 0.00; Cu 6.35 5.17 0.00; Cu 5.07 7.38 0.00"}, "layers": [{"copies": 1, "per_nm²": 1.1, "each_further_copy_eV": {"rev-vdW-DF2": 0.33, "r²SCAN+rVV10": 0.35, "optB88-vdW": 0.42, "RPBE": 0.68, "range": "0.35 eV, 79% of their mean size (0.09 eV without RPBE)", "signs": "agree"}, "in_rev-vdW-DF2": {"copies_by_their_bonds": {"Si to 3 Cu": 1}, "bonds_to_the_slab_Å": {"Si–Cu": "2.29 to 2.30"}, "mean_bader_charge_e": 0.3, "work_function_eV": 5.01, "largest_move_of_a_slab_atom_Å": 0.09, "the_last_copy's_wavenumbers_cm-1": "156 161 292", "structure_Å": "Si -2.61 8.87 1.70"}}, {"copies": 4, "per_nm²": 4.4, "each_further_copy_eV": {"rev-vdW-DF2": -0.32, "r²SCAN+rVV10": -0.36, "optB88-vdW": -0.19, "RPBE": -0.09, "range": "0.27 eV, 113% of their mean size (0.17 eV without RPBE)", "signs": "agree"}, "mean_of_all_copies_eV": {"rev-vdW-DF2": -0.16, "r²SCAN+rVV10": -0.18, "optB88-vdW": -0.04, "RPBE": 0.1}, "in_rev-vdW-DF2": {"copies_by_their_bonds": {"Si to 3 Cu": 4}, "bonds_to_the_slab_Å": {"Si–Cu": "2.40 to 2.53"}, "to_the_nearest_other_copy_Å": "2.43 to 2.45", "contacts_of_bonding_length_between_copies": {"Si–Si": 5}, "mean_bader_charge_e": 0.08, "work_function_eV": 4.92, "largest_move_of_a_slab_atom_Å": 0.14, "the_last_copy's_wavenumbers_cm-1": "214 236 253", "structure_Å": "Si 2.64 1.43 2.03; Si 5.06 1.53 1.93; Si 1.10 8.20 1.98; Si -1.35 8.11 1.93"}}, {"copies": 6, "per_nm²": 6.7, "each_further_copy_eV": {"rev-vdW-DF2": -0.25, "r²SCAN+rVV10": -0.3, "optB88-vdW": -0.11, "RPBE": 0.04, "range": "0.34 eV, 194% of their mean size (0.19 eV without RPBE)", "signs": "differ, but only by RPBE's"}, "mean_of_all_copies_eV": {"rev-vdW-DF2": -0.19, "r²SCAN+rVV10": -0.22, "optB88-vdW": -0.06, "RPBE": 0.08}, "in_rev-vdW-DF2": {"copies_by_their_bonds": {"Si to 3 Cu": 6}, "bonds_to_the_slab_Å": {"Si–Cu": "2.36 to 2.48"}, "to_the_nearest_other_copy_Å": "2.47 to 2.51", "contacts_of_bonding_length_between_copies": {"Si–Si": 8}, "mean_bader_charge_e": 0.09, "work_function_eV": 4.86, "largest_move_of_a_slab_atom_Å": 0.15, "the_last_copy's_wavenumbers_cm-1": "175 228 257", "structure_Å": "Si 2.53 8.77 1.99; Si -2.57 8.77 1.99; Si -5.16 8.73 1.98; Si -0.06 8.73 1.98; Si -3.87 6.62 1.93; Si 1.23 6.62 1.93"}}, {"copies": 8, "per_nm²": 8.9, "each_further_copy_eV": {"rev-vdW-DF2": -0.51, "r²SCAN+rVV10": -0.49, "optB88-vdW": -0.41, "RPBE": -0.2, "range": "0.31 eV, 77% of their mean size (0.10 eV without RPBE)", "signs": "agree"}, "mean_of_all_copies_eV": {"rev-vdW-DF2": -0.27, "r²SCAN+rVV10": -0.29, "optB88-vdW": -0.15, "RPBE": 0.01}, "in_rev-vdW-DF2": {"copies_by_their_bonds": {"Si to 3 Cu": 8}, "bonds_to_the_slab_Å": {"Si–Cu": "2.37 to 2.59"}, "to_the_nearest_other_copy_Å": "2.45 to 2.57", "contacts_of_bonding_length_between_copies": {"Si–Si": 10}, "mean_bader_charge_e": 0.09, "work_function_eV": 4.84, "largest_move_of_a_slab_atom_Å": 0.22, "the_last_copy's_wavenumbers_cm-1": "162 227 245", "structure_Å": "Si -0.50 0.07 1.97; Si -0.06 4.57 1.99; Si 1.25 6.63 2.12; Si 7.61 1.46 1.92; Si 7.60 4.09 2.02; Si 0.39 8.94 1.99; Si 3.72 6.62 2.11; Si 5.08 4.53 1.98"}}, {"copies": 10, "per_nm²": 11.1, "each_further_copy_eV": {"rev-vdW-DF2": -0.64, "r²SCAN+rVV10": -0.65, "optB88-vdW": -0.48, "RPBE": -0.36, "range": "0.29 eV, 54% of their mean size (0.17 eV without RPBE)", "signs": "agree"}, "mean_of_all_copies_eV": {"rev-vdW-DF2": -0.34, "r²SCAN+rVV10": -0.36, "optB88-vdW": -0.21, "RPBE": -0.06}, "in_rev-vdW-DF2": {"copies_by_their_bonds": {"Si to 3 Cu": 10}, "bonds_to_the_slab_Å": {"Si–Cu": "2.38 to 2.55"}, "to_the_nearest_other_copy_Å": "2.49 to 2.55", "contacts_of_bonding_length_between_copies": {"Si–Si": 15}, "mean_bader_charge_e": 0.08, "work_function_eV": 4.74, "largest_move_of_a_slab_atom_Å": 0.14, "the_last_copy's_wavenumbers_cm-1": "195 213 232", "structure_Å": "Si 5.07 -0.01 2.12; Si 3.74 6.65 2.10; Si -1.68 2.44 2.04; Si 6.33 3.71 1.91; Si 4.13 2.43 2.02; Si 2.49 4.49 2.10; Si -0.05 4.48 2.11; Si 6.33 6.26 2.02; Si -1.28 6.66 2.12; Si 2.47 8.85 2.11"}}, {"copies": 12, "per_nm²": 13.3, "each_further_copy_eV": {"rev-vdW-DF2": -0.48, "r²SCAN+rVV10": -0.54, "optB88-vdW": -0.36, "RPBE": -0.13, "range": "0.41 eV, 109% of their mean size (0.18 eV without RPBE)", "signs": "agree"}, "mean_of_all_copies_eV": {"rev-vdW-DF2": -0.36, "r²SCAN+rVV10": -0.39, "optB88-vdW": -0.24, "RPBE": -0.07}, "in_rev-vdW-DF2": {"copies_by_their_bonds": {"Si to 3 Cu": 8, "Si to 2 Cu": 4}, "bonds_to_the_slab_Å": {"Si–Cu": "2.40 to 2.81"}, "to_the_nearest_other_copy_Å": "2.33 to 2.43", "contacts_of_bonding_length_between_copies": {"Si–Si": 18}, "mean_bader_charge_e": 0.06, "work_function_eV": 4.63, "largest_move_of_a_slab_atom_Å": 0.19, "the_last_copy_is_bonded": "Si to 2 Cu", "the_last_copy's_wavenumbers_cm-1": "187 310 326", "structure_Å": "Si 4.15 8.24 2.17; Si 1.64 2.47 2.10; Si -2.32 9.17 2.19; Si 3.66 3.83 1.98; Si 7.20 1.29 2.09; Si -2.69 5.26 2.20; Si 0.08 8.76 1.99; Si 3.02 6.16 2.15; Si -0.43 4.37 2.19; Si 6.05 3.43 2.16; Si 0.71 6.44 2.16; Si 6.41 7.35 2.20"}}, {"copies": 13, "per_nm²": 14.4, "each_further_copy_eV": {"rev-vdW-DF2": -0.34, "r²SCAN+rVV10": -0.39, "optB88-vdW": -0.2, "RPBE": -0.07, "range": "0.32 eV, 128% of their mean size (0.19 eV without RPBE)", "signs": "agree"}, "mean_of_all_copies_eV": {"rev-vdW-DF2": -0.36, "r²SCAN+rVV10": -0.39, "optB88-vdW": -0.23, "RPBE": -0.07}, "in_rev-vdW-DF2": {"copies_by_their_bonds": {"Si to 2 Cu": 7, "Si to 3 Cu": 6}, "bonds_to_the_slab_Å": {"Si–Cu": "2.41 to 2.86"}, "to_the_nearest_other_copy_Å": "2.32 to 2.40", "contacts_of_bonding_length_between_copies": {"Si–Si": 21}, "mean_bader_charge_e": 0.05, "work_function_eV": 4.55, "largest_move_of_a_slab_atom_Å": 0.25, "the_last_copy_is_bonded": "Si to 3 Cu", "the_last_copy's_wavenumbers_cm-1": "197 319 335", "structure_Å": "Si 3.73 7.11 2.17; Si 1.61 1.84 2.15; Si 2.24 -0.41 2.23; Si 3.52 3.23 2.31; Si 5.65 1.51 2.32; Si -1.55 4.15 2.20; Si -0.55 8.21 2.23; Si 2.32 5.27 2.17; Si -0.70 2.00 2.17; Si 6.29 4.10 2.23; Si 0.04 5.90 1.98; Si -4.20 6.52 2.05; Si -2.40 0.38 2.10"}}, {"copies": 14, "per_nm²": 15.5, "each_further_copy_eV": {"rev-vdW-DF2": 1.15, "r²SCAN+rVV10": 1.44, "optB88-vdW": 1.34, "RPBE": 1.3, "range": "0.29 eV, 22% of their mean size (0.29 eV without RPBE)", "signs": "agree"}, "mean_of_all_copies_eV": {"rev-vdW-DF2": -0.25, "r²SCAN+rVV10": -0.26, "optB88-vdW": -0.12, "RPBE": 0.02}, "in_rev-vdW-DF2": {"copies_by_their_bonds": {"Si to 3 Cu": 7, "Si to 2 Cu": 5, "no bond to the slab": 2}, "bonds_to_the_slab_Å": {"Si–Cu": "2.40 to 2.84"}, "to_the_nearest_other_copy_Å": "2.33 to 2.48", "contacts_of_bonding_length_between_copies": {"Si–Si": 24}, "mean_bader_charge_e": 0.06, "work_function_eV": 4.72, "largest_move_of_a_slab_atom_Å": 0.44, "the_last_copy_is_bonded": "Si to 3 Cu", "the_last_copy's_wavenumbers_cm-1": "185 239 265", "structure_Å": "Si 0.41 6.09 2.10; Si 5.74 3.89 2.05; Si 0.79 8.54 2.16; Si -2.99 8.65 2.09; Si 3.93 0.68 3.35; Si 3.69 2.69 2.12; Si 4.39 6.29 2.13; Si 9.04 3.19 2.15; Si 2.49 4.78 2.00; Si 3.31 8.37 2.13; Si 7.03 1.94 2.08; Si 0.04 1.11 2.03; Si -1.39 5.21 3.39; Si -3.31 6.18 2.16"}}, {"copies": 15, "per_nm²": 16.6, "each_further_copy_eV": {"rev-vdW-DF2": 1.02, "r²SCAN+rVV10": 1.15, "optB88-vdW": 1.34, "RPBE": 1.35, "range": "0.33 eV, 27% of their mean size (0.32 eV without RPBE)", "signs": "agree"}, "mean_of_all_copies_eV": {"rev-vdW-DF2": -0.17, "r²SCAN+rVV10": -0.17, "optB88-vdW": -0.02, "RPBE": 0.11}, "in_rev-vdW-DF2": {"copies_by_their_bonds": {"Si to 3 Cu": 9, "Si to 2 Cu": 3, "Si to 1 Cu": 3}, "bonds_to_the_slab_Å": {"Si–Cu": "2.39 to 2.85"}, "to_the_nearest_other_copy_Å": "2.30 to 2.38", "contacts_of_bonding_length_between_copies": {"Si–Si": 29}, "mean_bader_charge_e": 0.05, "work_function_eV": 4.56, "largest_move_of_a_slab_atom_Å": 0.26, "the_last_copy_is_bonded": "Si to 1 Cu", "the_last_copy's_wavenumbers_cm-1": "158 290 388", "structure_Å": "Si 7.66 -0.42 2.11; Si 6.91 1.74 2.44; Si 4.19 5.46 2.97; Si 4.66 1.32 2.10; Si -4.00 6.65 1.94; Si 4.85 8.59 2.05; Si 1.31 3.60 1.96; Si -0.90 2.41 2.26; Si 3.67 3.40 2.05; Si 6.30 4.16 2.23; Si -0.46 6.59 2.19; Si -2.01 8.38 2.14; Si 1.88 6.15 2.15; Si 1.34 1.24 2.83; Si -1.62 4.62 2.45"}}, {"copies": 16, "per_nm²": 17.7, "each_further_copy_eV": {"rev-vdW-DF2": 1.52, "r²SCAN+rVV10": 1.24, "optB88-vdW": 2.32, "RPBE": 1.38, "range": "1.08 eV, 67% of their mean size (1.08 eV without RPBE)", "signs": "agree"}, "mean_of_all_copies_eV": {"rev-vdW-DF2": -0.06, "r²SCAN+rVV10": -0.08, "optB88-vdW": 0.12, "RPBE": 0.19}, "in_rev-vdW-DF2": {"copies_by_their_bonds": {"Si to 3 Cu": 16}, "bonds_to_the_slab_Å": {"Si–Cu": "2.50 to 2.70"}, "to_the_nearest_other_copy_Å": "2.37 to 2.41", "contacts_of_bonding_length_between_copies": {"Si–Si": 48}, "mean_bader_charge_e": 0.05, "work_function_eV": 4.46, "largest_move_of_a_slab_atom_Å": 0.06, "the_last_copy's_wavenumbers_cm-1": "138 236 299", "structure_Å": "Si 5.26 1.52 2.20; Si 1.09 8.14 2.14; Si -4.02 8.14 2.15; Si -2.40 5.94 2.20; Si 0.13 5.98 2.19; Si 3.64 3.72 2.14; Si 0.15 1.52 2.20; Si 7.78 1.56 2.19; Si 2.70 5.94 2.20; Si 1.06 3.76 2.14; Si 3.61 8.18 2.14; Si -1.47 3.72 2.14; Si 5.23 5.98 2.19; Si 6.16 3.76 2.14; Si -1.49 8.18 2.14; Si 2.68 1.56 2.19"}}], "denser_layers": "With 17 copies PET-MAD's relaxations left no such layer: a copy rose out of contact with the slab (32 starts). DFT didn't try that count. So the last row is where the search ended, and a real layer may saturate before or after it.", "unevenness": "In rev-vdW-DF2 these counts lie above patches of a thinner and a denser layer: 4 (0.83 eV a cell), 6 (1.06 eV a cell), 8 (0.77 eV a cell), 10 (0.22 eV a cell). Either the copies gather into islands, or the cell or the search missed a lower arrangement.", "lower_structures": ["In rev-vdW-DF2, with 14 in the cell, a start in which a copy rose out of contact with the slab ended 0.38 eV a cell lower, so that layer is at best metastable.", "In rev-vdW-DF2, with 15 in the cell, a start in which a copy rose out of contact with the slab ended 0.20 eV a cell lower, so that layer is at best metastable.", "In rev-vdW-DF2, with 16 in the cell, a start in which a copy rose out of contact with the slab ended 1.64 eV a cell lower, so that layer is at best metastable."], "whether_the_methods_agree_on_further_copies": {"margin_eV": 0.05, "on_each_member's_sign": {"agree": 9, "disagree": 0, "too_close_to_tell": 1}, "on_each_pair's_order": {"agree": 39, "disagree": 2, "too_close_to_tell": 4}}, "run_times": ["a search for a fragment's layers with the learned potential PET-MAD (84 atoms): 2,745 s on 16 vCPUs (AMD EPYC).", "anneals by molecular dynamics, and relaxations with a learned potential, and not DFT, 10 runs (65 to 80 atoms): 84 to 175 s each on one shared H100.", "relaxations with a learned potential, and not DFT, 10 runs (65 to 80 atoms): 1 to 3 s each on one shared H100.", "rev-vdW-DF2 relaxation of a slab in our DFT code, 39 runs (64 to 80 atoms): 26 to 240 s each on 16 vCPUs (AMD EPYC, Intel Xeon).", "rev-vdW-DF2 single point on a slab in our DFT code, with a search for lower electronic states, 12 runs (64 to 80 atoms): 61 to 897 s each on 16 vCPUs (AMD EPYC, Intel Xeon).", "r²SCAN+rVV10 single point on a slab in our DFT code, with a search for lower electronic states, 11 runs (64 to 80 atoms): 156 to 308 s each on 16 vCPUs (AMD EPYC, Intel Xeon).", "optB88-vdW single point on a slab in our DFT code, with a search for lower electronic states, 11 runs (64 to 80 atoms): 42 to 119 s each on 16 vCPUs (AMD EPYC, Intel Xeon).", "RPBE single point on a slab in our DFT code, with a search for lower electronic states, 11 runs (64 to 80 atoms): 31 to 153 s each on 16 vCPUs (AMD EPYC, Intel Xeon).", "rev-vdW-DF2 force constants of an adsorbate by finite differences in our DFT code, 10 runs (65 to 80 atoms): 63 to 155 s each on 16 vCPUs (AMD EPYC, Intel Xeon)."]}